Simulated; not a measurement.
{"series": "H in the O vacancy → the vacancy + H on a nearby anion, in a cell of charge +1, at the vacancy that O193 leaves in a stack of amorphous HfO₂ on amorphous InGa₃Zn₂O₈, and in stacks made from the same glass, by the channel's share of In among In and Ga", "what_changes": "the channel's share of In among In and Ga, and with it the glass's own bonds and built-in field, as it rearranged when its cations were replaced. So a change between members is partly an accident of this small cell, and needn't have the sign of the mean over a film", "about": "These values are gathered from the members' own records, and the series may have further members that aren't given here. A pair of members is compared in the methods that have both. The methods disagree on it if two put it in opposite orders, each by more than any stated margin, and it's otherwise too close to tell if one is within that margin. Signs are counted likewise. A percentage is null where the mean size is within the margin. Agreement between methods doesn't show that they're right.", "quantities": [{"quantity": "the barrier from the start, in eV", "methods_and_checks": ["Plane-wave PAW DFT, with waves that fade out about a cutoff of 510 eV and end at 561, the one k-point (¼, ¼, ¼) and 0.01 eV of Gaussian smearing. A learned potential proposed each route, and r²SCAN and HSE06 each relaxed its ends and its elastic band, unless a member's note says otherwise. The other hybrids are single points on HSE06's path, and the other functionals on r²SCAN's. Each member has its own lowest route, so the partner atoms can differ, as well as what the series changes. A route has a start and an end. Each is this route's own local minimum, with the reactants or the products side by side, and their lowest form can lie well under it. Against 10 measured activation energies of H₂'s reaction with dangling bonds and of the H's loss, with zero-point terms, HSE06 was 0.35 eV off on average (16% of their size). That missed our marks, but beat predicting no change between like cases. The others' mean misses were: HISS 0.36 eV (17%), r²SCAN 0.39 eV (18%). At the Si and Ge of a channel, its barriers counted from H₂ in the gas were on average 0.33 eV too low (21%), and its energies to free an H atom 0.48 eV too high (18%). Some of the measured barriers count from H₂ dissolved in the oxide, which could move that first error by 0.1 eV (6%) either way. Those are all in Si, SiGe, SiC or SiO₂, and no other material's, passivant's or step's energy was checked."], "members": [{"member": "25%: a vacancy of O, with amorphous InGa₃Zn₂O₈", "note": "In HSE06 and r²SCAN an atom over 5 Å away moves by over 0.4 Å between the ends, so the energies may include a change in the stack itself. In r²SCAN another route's end, with the products placed otherwise, lies 1.22 eV under this one's, so the barrier from there is that much higher. The two paths differ in whether O67–Hf145 changes, so some of the functionals' spread may come from that.", "HSE06": 1.57, "HISS": 1.72, "r²SCAN": 1.6}, {"member": "75%: a vacancy of O, with amorphous In₃GaZn₂O₈", "note": "In r²SCAN an atom over 5 Å away moves by over 0.4 Å between the ends, so the energies may include a change in the stack itself. In r²SCAN another route's end, with the products placed otherwise, lies 1.69 eV under this one's, so the barrier from there is that much higher. The two paths differ in whether In5–O260 changes, so some of the functionals' spread may come from that.", "HSE06": 1.92, "HISS": 2.17, "r²SCAN": 1.87}], "agreement": {"margin": 0.05, "all methods": {"on_each_member's_sign": {"agree": 2, "disagree": 0}, "on_each_pair's_order": {"agree": 1, "disagree": 0}}, "HISS against HSE06": {"on_each_member's_sign": {"agree": 2, "disagree": 0}, "on_each_pair's_order": {"agree": 1, "disagree": 0}, "mean_difference": 0.2, "mean_absolute_difference_as_percent_of_the_mean_size": 11.5, "mean_absolute_difference_in_changes_between_members_as_percent_of_their_mean_size": 28.6}, "r²SCAN against HSE06": {"on_each_member's_sign": {"agree": 2, "disagree": 0}, "on_each_pair's_order": {"agree": 1, "disagree": 0}, "mean_difference": -0.01, "mean_absolute_difference_as_percent_of_the_mean_size": 2.3, "mean_absolute_difference_in_changes_between_members_as_percent_of_their_mean_size": 22.9}}}, {"quantity": "the reverse barrier, in eV", "methods_and_checks": ["Plane-wave PAW DFT, with waves that fade out about a cutoff of 510 eV and end at 561, the one k-point (¼, ¼, ¼) and 0.01 eV of Gaussian smearing. A learned potential proposed each route, and r²SCAN and HSE06 each relaxed its ends and its elastic band, unless a member's note says otherwise. The other hybrids are single points on HSE06's path, and the other functionals on r²SCAN's. Each member has its own lowest route, so the partner atoms can differ, as well as what the series changes. A route has a start and an end. Each is this route's own local minimum, with the reactants or the products side by side, and their lowest form can lie well under it. Against 10 measured activation energies of H₂'s reaction with dangling bonds and of the H's loss, with zero-point terms, HSE06 was 0.35 eV off on average (16% of their size). That missed our marks, but beat predicting no change between like cases. The others' mean misses were: HISS 0.36 eV (17%), r²SCAN 0.39 eV (18%). At the Si and Ge of a channel, its barriers counted from H₂ in the gas were on average 0.33 eV too low (21%), and its energies to free an H atom 0.48 eV too high (18%). Some of the measured barriers count from H₂ dissolved in the oxide, which could move that first error by 0.1 eV (6%) either way. Those are all in Si, SiGe, SiC or SiO₂, and no other material's, passivant's or step's energy was checked."], "members": [{"member": "25%: a vacancy of O, with amorphous InGa₃Zn₂O₈", "note": "In HSE06 and r²SCAN an atom over 5 Å away moves by over 0.4 Å between the ends, so the energies may include a change in the stack itself. In r²SCAN another route's end, with the products placed otherwise, lies 1.22 eV under this one's, so the barrier from there is that much higher. The two paths differ in whether O67–Hf145 changes, so some of the functionals' spread may come from that.", "HSE06": 0.27, "HISS": 0.31, "r²SCAN": 0.19}, {"member": "75%: a vacancy of O, with amorphous In₃GaZn₂O₈", "note": "In r²SCAN an atom over 5 Å away moves by over 0.4 Å between the ends, so the energies may include a change in the stack itself. In r²SCAN another route's end, with the products placed otherwise, lies 1.69 eV under this one's, so the barrier from there is that much higher. The two paths differ in whether In5–O260 changes, so some of the functionals' spread may come from that.", "HSE06": 0.45, "HISS": 0.51, "r²SCAN": 0.33}], "agreement": {"margin": 0.05, "all methods": {"on_each_member's_sign": {"agree": 2, "disagree": 0}, "on_each_pair's_order": {"agree": 1, "disagree": 0}}, "HISS against HSE06": {"on_each_member's_sign": {"agree": 2, "disagree": 0}, "on_each_pair's_order": {"agree": 1, "disagree": 0}, "mean_difference": 0.05, "mean_absolute_difference_as_percent_of_the_mean_size": 13.9, "mean_absolute_difference_in_changes_between_members_as_percent_of_their_mean_size": 11.1}, "r²SCAN against HSE06": {"on_each_member's_sign": {"agree": 2, "disagree": 0}, "on_each_pair's_order": {"agree": 1, "disagree": 0}, "mean_difference": -0.1, "mean_absolute_difference_as_percent_of_the_mean_size": 27.8, "mean_absolute_difference_in_changes_between_members_as_percent_of_their_mean_size": 22.2}}}, {"quantity": "the reaction energy, in eV", "methods_and_checks": ["Plane-wave PAW DFT, with waves that fade out about a cutoff of 510 eV and end at 561, the one k-point (¼, ¼, ¼) and 0.01 eV of Gaussian smearing. A learned potential proposed each route, and r²SCAN and HSE06 each relaxed its ends and its elastic band, unless a member's note says otherwise. The other hybrids are single points on HSE06's path, and the other functionals on r²SCAN's. Each member has its own lowest route, so the partner atoms can differ, as well as what the series changes. A route has a start and an end. Each is this route's own local minimum, with the reactants or the products side by side, and their lowest form can lie well under it. Against 10 measured activation energies of H₂'s reaction with dangling bonds and of the H's loss, with zero-point terms, HSE06 was 0.35 eV off on average (16% of their size). That missed our marks, but beat predicting no change between like cases. The others' mean misses were: HISS 0.36 eV (17%), r²SCAN 0.39 eV (18%). At the Si and Ge of a channel, its barriers counted from H₂ in the gas were on average 0.33 eV too low (21%), and its energies to free an H atom 0.48 eV too high (18%). Some of the measured barriers count from H₂ dissolved in the oxide, which could move that first error by 0.1 eV (6%) either way. Those are all in Si, SiGe, SiC or SiO₂, and no other material's, passivant's or step's energy was checked."], "members": [{"member": "25%: a vacancy of O, with amorphous InGa₃Zn₂O₈", "note": "In HSE06 and r²SCAN an atom over 5 Å away moves by over 0.4 Å between the ends, so the energies may include a change in the stack itself. In r²SCAN another route's end, with the products placed otherwise, lies 1.22 eV under this one's, so the barrier from there is that much higher. The two paths differ in whether O67–Hf145 changes, so some of the functionals' spread may come from that.", "HSE06": 1.3, "HISS": 1.41, "r²SCAN": 1.41}, {"member": "75%: a vacancy of O, with amorphous In₃GaZn₂O₈", "note": "In r²SCAN an atom over 5 Å away moves by over 0.4 Å between the ends, so the energies may include a change in the stack itself. In r²SCAN another route's end, with the products placed otherwise, lies 1.69 eV under this one's, so the barrier from there is that much higher. The two paths differ in whether In5–O260 changes, so some of the functionals' spread may come from that.", "HSE06": 1.47, "HISS": 1.67, "r²SCAN": 1.54}], "agreement": {"margin": 0.05, "all methods": {"on_each_member's_sign": {"agree": 2, "disagree": 0}, "on_each_pair's_order": {"agree": 1, "disagree": 0}}, "HISS against HSE06": {"on_each_member's_sign": {"agree": 2, "disagree": 0}, "on_each_pair's_order": {"agree": 1, "disagree": 0}, "mean_difference": 0.155, "mean_absolute_difference_as_percent_of_the_mean_size": 11.2, "mean_absolute_difference_in_changes_between_members_as_percent_of_their_mean_size": 52.9}, "r²SCAN against HSE06": {"on_each_member's_sign": {"agree": 2, "disagree": 0}, "on_each_pair's_order": {"agree": 1, "disagree": 0}, "mean_difference": 0.09, "mean_absolute_difference_as_percent_of_the_mean_size": 6.5, "mean_absolute_difference_in_changes_between_members_as_percent_of_their_mean_size": 23.5}}}]}